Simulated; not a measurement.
{"formula": "Sc2V3Ge4", "space_group": "P2_1/c", "property": "altermagnetism and spin splitting", "method": {"name": "r²SCAN", "program": "dft", "known_error": "Its classing of a given order agreed with a second analysis for all 137 antiferromagnets in our tests, so it is as sure as the calculated order and structure."}, "notes": ["In the calculated order, spins are opposed in all of the V1–V2 pairs at 2.94 Å and in none of the V2–V2 pairs at 3.49 Å. An element's sites are numbered as they come in the structure. The real crystal's pattern can be another."], "caution": "The crystal's structure or ground state is in some doubt; see the notes after the results.", "structure": {"cell": {"a": 6.785, "b": 6.791, "c": 6.643, "beta": 109.79}, "sites": [["Sc", "4e", 0.3129, 0.172, 0.4441], ["V", "2a", 0, 0, 0], ["V", "4e", 0.2455, 0.6718, 0.2536], ["Ge", "4e", 0.0063, 0.1341, 0.6353], ["Ge", "4e", 0.4162, 0.54, 0.6468]], "relaxed_in": "r²SCAN", "starting_structure": "a calculated one from the Alexandria database"}, "values": {"is_altermagnet": false, "largest_spin_moment_within_a_sphere_μB": 1.38, "best_other_order_less_best_altermagnet_meV_per_magnetic_atom": -33}, "ground_state": {"method": "r²SCAN", "program": "dft", "energy_above_hull_meV_per_atom": 0, "magnetic_order": "antiferromagnetic"}, "notes_on_the_results": {"notes": ["It isn't an altermagnet, since a translation takes one spin's atoms to the other's, which makes the two spins' bands the same at every k-point. Of the orders that were searched, the best altermagnet lies 33 meV per V higher. That compares the best order of each sort on the structure and k-points of the search's rougher runs, and so leaves out what each gains by relaxing.", "The remaining notes are on the crystal's structure and ground state.", "Only some starts reach its moments, and DFT often gives such a metal moments that the real one lacks, so this one's may not be real."]}}